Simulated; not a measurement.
{"formula": "Ca2BiMnO6", "space_group": "P2_1/m", "property": "magnetic ordering temperature, exchange couplings and magnons", "method": {"name": "r²SCAN+U (U = 1.7 eV on Mn) fit to collinear orders' energies, with a classical Monte Carlo", "program": "The DFT code and UppASD 6.0.2", "known_error": "On oxides and fluorides with a U it was mostly too low, and came within a quarter of the measured ordering temperature for 7 of 9 in our first test but only 1 of 11 in a second, where it gave 0.1 to 2 times the measured one, and it was far too high for a ferromagnetic iodide."}, "notes": ["The couplings are from the energies of collinear orders, with the relaxed crystal held. 17 runs were made, in cells of up to 40 atoms. The k-meshes have 36 to 72 points.", "The magnons are from linear spin-wave theory without anisotropy.", "The Curie–Weiss temperature is much rougher than an ordering temperature, and can have the wrong sign where couplings compete.", "A coupling's neighbours are the number of such pairs that an atom of its first site has, on average.", "With the same couplings, quantum spins S would have mean-field and Curie–Weiss temperatures (S + 1)/S times as large as these classical ones.", "With a U the couplings and magnons may still be too strong. Classical spins order too low, which can hide that in the temperature.", "The values leave out spin–orbit coupling.", "The remaining notes are on the crystal's structure and ground state.", "In our tests on oxides, the gap in r²SCAN with a U missed measured ones by 0.5 eV on average, and was about as often too wide as too narrow.", "r²SCAN+U can choose the wrong magnetic order, or give one to a crystal that really has none."], "caution": "Some of these results are doubtful; see the notes after them.", "values": {"neel_temperature_K": 49, "mean_field_temperature_K": 77, "curie_weiss_temperature_K": 36, "model_keeps_the_order": true, "magnon_bandwidth_meV": 16, "fastest_magnon_speed_km_per_s": 2.9, "slowest_magnon_speed_km_per_s": 1.2, "mean_spins_with_what_they_induce_μB": {"Mn": 4.0}, "chief_couplings": [{"pair": "Mn–Mn", "distance_Å": 3.91, "neighbours": 2, "spins": "parallel", "J_meV": 5.8}, {"pair": "Mn–Mn", "distance_Å": 5.61, "neighbours": 2, "spins": "opposed", "J_meV": -2.68}, {"pair": "Mn–Mn", "distance_Å": 5.7, "neighbours": 2, "spins": "parallel", "J_meV": 0.73}, {"pair": "Mn–Mn", "distance_Å": 7.83, "neighbours": 2, "spins": "parallel", "J_meV": 0.75}]}, "structure": {"cell": {"a": 5.609, "b": 7.827, "c": 5.704, "beta": 93.8}, "sites": [["Ca", "2e", 0.0136, 0.25, 0.5383], ["Ca", "2e", 0.5236, 0.25, 0.0679], ["Bi", "2a", 0, 0, 0], ["Mn", "2d", 0.5, 0, 0.5], ["O", "2e", 0.1203, 0.25, 0.9464], ["O", "2e", 0.4133, 0.25, 0.4583], ["O", "4f", 0.1843, 0.5566, 0.709], ["O", "4f", 0.3179, 0.5523, 0.2074]], "relaxed_in": "r²SCAN+U (U = 1.7 eV on Mn)", "starting_structure": "a calculated one from the Open Quantum Materials Database"}, "ground_state": {"method": "r²SCAN+U", "program": "dft", "energy_above_hull_meV_per_atom": 87, "magnetic_order": "antiferromagnetic"}, "notes_on_the_results": {"notes": ["They are fitted to E = −Σ J e·e over pairs of unit vectors, so a positive J favours parallel spins. There are 7 couplings, out to 7.8 Å, which take in those of longer bonds. Of the couplings, 3 are too small to tell from none, and taken as none. The fit misses the energies by 0.33 meV per spin, where those energies span 19 meV per spin. So large a misfit could hide weak couplings that matter, so the results are rough.", "All of one atom's couplings add up to: Mn +19.9 meV. In such a sum each counts as positive where it favours this order. In the model, parallel spins lie 5.4 meV per spin above this order, with the structure held.", "In the model this order is stable against every small turn, so no spiral, canting or other order lies lower.", "The remaining notes are on the crystal's structure and ground state.", "Another structure of this formula, one from OQMD in space group Cmc2_1, lies 42 meV per atom below the crystal.", "The ground state's band edges weren't searched for again with spin–orbit coupling, so its gap with that may be too wide."]}, "run_times": {"this_property": ["r²SCAN+U single point, 17 runs (spin-polarised): from 14 s (20 atoms, 72 k-points) to 42 s (40 atoms, 45 k-points) on 16 vCPUs (AMD EPYC), summing to 7.3 min.", "UppASD, classical Heisenberg Monte Carlo temperature scan with the model's ground state and spin waves (4 spins and 16 couplings per cell, supercells of some thousands of spins): 29 s on 16 vCPUs (AMD EPYC).", "Together these used 2.1 vCPU-hours."]}}